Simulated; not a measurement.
{"material": "amorphous Sc₀.₇Si₀.₃O₁.₆₅ on Ge", "family": "amorphous insulators on silicon, germanium and other cubic channels", "design": {"channel": "Ge", "host": "Sc", "guest": "Si", "share": 0.3, "nitrogen": 0}, "what": "one periodic stack of amorphous Sc₀.₇Si₀.₃O₁.₆₅ and Ge(001), with two interfaces", "formula": "Sc36Ge88O100Si15", "method": "A stack is periodic, with two abrupt interfaces on Ge(001), and has no native oxide, interlayer, hydrogen or fixed charge. The insulator has just enough extra anions to take the electrons of the faces' cut bonds. The insulator was melted and quenched between the faces by the learned potential PET-MAD, with every mass set to 25 u, under restraints that keep the channel whole, its back bonds free of anions, the anions apart and the film unpolarised. Then r²SCAN relaxed it for up to about eight steps at one k-point, with the channel's inner planes held, and lined up the two sides by the potentials at their atoms. The insulator's edges are medians over 6 cells of the glass alone, which PET-MAD quenched and r²SCAN relaxed. They are from PBE0 with 1/ε∞ of exact exchange, in one snapshot of PET-MAD's zero-point and 300 K vibrations. The channel's edges are HSE06's at r²SCAN's lattice, with the valence edge raised as spin–orbit coupling raises r²SCAN's. The code is our DFT code, but for the channel's lattice and spin–orbit shift and the glass's ε∞, which are VASP's.", "check_against_measurements": {"summary": "This method failed its check, against internal photoemission from one group on 12 channels and photoemission from seven groups on silicon. Between channels, a change in the insulator's conduction edge over the channel's valence edge was 0.68 eV off (root mean square), where 0.5 was allowed and predicting no change gives 0.70. A change of insulator was 0.69 eV off for electrons, against 0.64, and 0.87 for holes, against 0.92. Without silica, both were about twice as far off as predicting no change. Against internal photoemission, the conduction edges of insulators other than silica lay 0.5 eV too low on silicon, on average, and 0.5 eV too high on germanium. Barriers for holes were 0.7 eV too high on average, and Al₂O₃'s and HfO₂'s on silicon 0.9 to 2.3 eV too high. Nine of the alloy channels weren't compared, SiGe among them. The channel's gap, which the barrier for electrons subtracts, is unchecked, as are the density, the permittivity and the bonds.", "properties": {}}, "caveats": ["The potential feels no long-range field, and it sets where the ions near the interface end up, and so the interface's dipole. Melting eight pairs again in r²SCAN moved their mean barriers by up to 0.7 eV, and the standard errors leave that out.", "A stack has a gap if r²SCAN gives it over 0.3 eV at its one k-point. The others are averaged in, and the mean is unsound if they are the majority.", "By our own rule, a cell is partly crystallised if its cations' strongest Bragg peak is over half a perfect crystal's. Glassy ones have 0.15 to 0.4 of it, and some lie between.", "The hybrid's gaps of these glasses can miss those of real films by about 2 eV either way. Silica's is 9.9 eV against a measured 8.9 (Afanas'ev and Stesmans, 2000)."], "this_stack": {"electron_barrier_ev": 3.06, "hole_barrier_ev": 3.162, "r2scan_gap_at_one_k_point_ev": 0.791}, "mean_of_all_stacks": {"electron_barrier_ev": 3.12, "hole_barrier_ev": 3.101, "percent_with_a_gap": 80.0}, "partly_crystallised": false, "strongest_bragg_peak_of_the_cations": 0.197, "mean_atom_of_the_channel_faces": {"bonds_to_insulator_anions": 2.0, "bonds_to_insulator_cations": 0.062, "bonds_along_the_face": 0.0, "share_with_under_four_bonds": 0.0}, "largest_force_left_ev_angstrom": 0.186, "quench_ps": 13.8, "structure_from_learned_potential": {"lattice_angstrom": [[11.361, 0.0, 0.0], [0.0, 11.361, 0.0], [0.0, 0.0, 32.986]], "sites_fractional": [["Ge", 0.0289, 0.02, 0.4339], ["Ge", 0.2592, 0.2071, 0.4352], ["Ge", 0.999, 0.4802, 0.4385], ["Ge", 0.2754, 0.7715, 0.4262], ["Ge", 0.4875, 0.973, 0.4243], ["Ge", 0.7772, 0.2801, 0.4424], ["Ge", 0.5176, 0.526, 0.4278], ["Ge", 0.7307, 0.7514, 0.4329], ["Ge", 0.1381, 0.3641, 0.3951], ["Ge", 0.3802, 0.116, 0.3836], ["Ge", 0.1275, 0.8793, 0.3872], ["Ge", 0.3781, 0.628, 0.3841], ["Ge", 0.6336, 0.3741, 0.3926], ["Ge", 0.88, 0.1359, 0.3942], ["Ge", 0.6293, 0.8716, 0.3828], ["Ge", 0.8834, 0.6277, 0.3947], ["Ge", 0.0052, 0.2525, 0.3476], ["Ge", 0.2487, 0.9995, 0.3426], ["Ge", 0.9992, 0.7506, 0.347], ["Ge", 0.2479, 0.4962, 0.3469], ["Ge", 0.5055, 0.2538, 0.3465], ["Ge", 0.7573, 0.008, 0.3469], ["Ge", 0.5019, 0.7499, 0.3418], ["Ge", 0.7557, 0.503, 0.348], ["Ge", 0.125, 0.125, 0.3014], ["Ge", 0.375, 0.375, 0.3014], ["Ge", 0.125, 0.625, 0.3014], ["Ge", 0.375, 0.875, 0.3014], ["Ge", 0.625, 0.125, 0.3014], ["Ge", 0.875, 0.375, 0.3014], ["Ge", 0.625, 0.625, 0.3014], ["Ge", 0.875, 0.875, 0.3014], ["Ge", 0.0, 0.0, 0.2583], ["Ge", 0.25, 0.25, 0.2583], ["Ge", 0.0, 0.5, 0.2583], ["Ge", 0.25, 0.75, 0.2583], ["Ge", 0.5, 0.0, 0.2583], ["Ge", 0.75, 0.25, 0.2583], ["Ge", 0.5, 0.5, 0.2583], ["Ge", 0.75, 0.75, 0.2583], ["Ge", 0.125, 0.375, 0.2153], ["Ge", 0.375, 0.125, 0.2153], ["Ge", 0.125, 0.875, 0.2153], ["Ge", 0.375, 0.625, 0.2153], ["Ge", 0.625, 0.375, 0.2153], ["Ge", 0.875, 0.125, 0.2153], ["Ge", 0.625, 0.875, 0.2153], ["Ge", 0.875, 0.625, 0.2153], ["Ge", 0.0, 0.25, 0.1722], ["Ge", 0.25, 0.0, 0.1722], ["Ge", 0.0, 0.75, 0.1722], ["Ge", 0.25, 0.5, 0.1722], ["Ge", 0.5, 0.25, 0.1722], ["Ge", 0.75, 0.0, 0.1722], ["Ge", 0.5, 0.75, 0.1722], ["Ge", 0.75, 0.5, 0.1722], ["Ge", 0.125, 0.125, 0.1292], ["Ge", 0.375, 0.375, 0.1292], ["Ge", 0.125, 0.625, 0.1292], ["Ge", 0.375, 0.875, 0.1292], ["Ge", 0.625, 0.125, 0.1292], ["Ge", 0.875, 0.375, 0.1292], ["Ge", 0.625, 0.625, 0.1292], ["Ge", 0.875, 0.875, 0.1292], ["Ge", 0.9932, 0.0027, 0.0878], ["Ge", 0.2578, 0.2518, 0.0851], ["Ge", 0.995, 0.502, 0.0877], ["Ge", 0.2545, 0.7479, 0.0849], ["Ge", 0.5034, 0.0023, 0.0831], ["Ge", 0.7467, 0.2539, 0.0842], ["Ge", 0.4945, 0.5004, 0.0825], ["Ge", 0.7498, 0.7535, 0.0845], ["Ge", 0.1298, 0.3874, 0.0474], ["Ge", 0.3907, 0.1377, 0.0387], ["Ge", 0.1217, 0.879, 0.0491], ["Ge", 0.3719, 0.626, 0.0357], ["Ge", 0.6231, 0.3774, 0.0389], ["Ge", 0.8751, 0.1273, 0.0427], ["Ge", 0.6313, 0.8806, 0.038], ["Ge", 0.8719, 0.622, 0.0438], ["Ge", 0.0334, 0.2347, 0.0086], ["Ge", 0.2435, 0.0095, 0.0101], ["Ge", 0.0106, 0.7431, 0.007], ["Ge", 0.205, 0.5281, 0.9966], ["Ge", 0.5307, 0.2448, 0.9864], ["Ge", 0.7409, 0.0292, 0.993], ["Ge", 0.5304, 0.7308, 0.9954], ["Ge", 0.7385, 0.5143, 0.9977], ["O", 0.3503, 0.9252, 0.6001], ["O", 0.3033, 0.9067, 0.9773], ["O", 0.7575, 0.4372, 0.8382], ["O", 0.1655, 0.5902, 0.8635], ["O", 0.4316, 0.5705, 0.7184], ["Si", 0.3826, 0.1113, 0.8826], ["Si", 0.5613, 0.7688, 0.9011], ["O", 0.8615, 0.7891, 0.5753], ["O", 0.1429, 0.8921, 0.6592], ["Sc", 0.5982, 0.5667, 0.8313], ["O", 0.2111, 0.7095, 0.4687], ["O", 0.1499, 0.1325, 0.9912], ["O", 0.4255, 0.6105, 0.5531], ["Si", 0.9291, 0.9104, 0.9336], ["O", 0.5611, 0.3979, 0.866], ["O", 0.1434, 0.1137, 0.4562], ["Sc", 0.4948, 0.8126, 0.8127], ["O", 0.5244, 0.98, 0.7958], ["Si", 0.1657, 0.1304, 0.7367], ["O", 0.7786, 0.986, 0.5446], ["O", 0.6523, 0.8612, 0.6652], ["O", 0.728, 0.2454, 0.8888], ["O", 0.6508, 0.6439, 0.7002], ["Si", 0.4486, 0.3616, 0.895], ["O", 0.9213, 0.8162, 0.9709], ["O", 0.8092, 0.9983, 0.9428], ["O", 0.4968, 0.793, 0.9465], ["Sc", 0.0757, 0.7479, 0.8668], ["Sc", 0.4794, 0.0552, 0.5956], ["Sc", 0.297, 0.3068, 0.6024], ["Si", 0.027, 0.3431, 0.7714], ["O", 0.7485, 0.8336, 0.4787], ["Sc", 0.8691, 0.5279, 0.5209], ["O", 0.3695, 0.2193, 0.4732], ["O", 0.3663, 0.1634, 0.6266], ["Sc", 0.3542, 0.6143, 0.6647], ["Sc", 0.9324, 0.0244, 0.7968], ["O", 0.9581, 0.1784, 0.8884], ["O", 0.172, 0.1202, 0.688], ["O", 0.7086, 0.5539, 0.5261], ["O", 0.5264, 0.6897, 0.6338], ["O", 0.798, 0.4351, 0.9582], ["O", 0.7716, 0.6935, 0.6343], ["O", 0.5295, 0.7892, 0.5236], ["O", 0.6184, 0.6452, 0.4471], ["Sc", 0.9295, 0.4978, 0.8333], ["O", 0.3784, 0.8758, 0.4451], ["O", 0.2915, 0.088, 0.9211], ["O", 0.9352, 0.6849, 0.5053], ["Si", 0.3132, 0.5821, 0.5795], ["O", 0.9795, 0.4394, 0.8876], ["O", 0.0185, 0.6998, 0.6282], ["O", 0.7361, 0.2455, 0.6971], ["Si", 0.3792, 0.1704, 0.5201], ["O", 0.4468, 0.8167, 0.8746], ["O", 0.1182, 0.3319, 0.6088], ["O", 0.5861, 0.9139, 0.5842], ["Si", 0.5807, 0.9844, 0.6788], ["O", 0.6388, 0.626, 0.9802], ["Sc", 0.6633, 0.0818, 0.7865], ["O", 0.1559, 0.2666, 0.8759], ["O", 0.9313, 0.1481, 0.6888], ["O", 0.6061, 0.0223, 0.7248], ["Sc", 0.2745, 0.027, 0.6501], ["Sc", 0.0004, 0.7532, 0.7748], ["O", 0.0071, 0.1526, 0.5415], ["O", 0.9992, 0.2655, 0.9579], ["Sc", 0.3163, 0.6918, 0.7553], ["O", 0.9814, 0.8183, 0.7148], ["Sc", 0.3394, 0.6443, 0.8715], ["Sc", 0.1223, 0.0216, 0.5275], ["O", 0.5686, 0.0204, 0.4651], ["O", 0.4112, 0.6428, 0.8172], ["Si", 0.8506, 0.2159, 0.7232], ["Sc", 0.3341, 0.9017, 0.9185], ["Sc", 0.1194, 0.7242, 0.6896], ["O", 0.7601, 0.2217, 0.4907], ["O", 0.6406, 0.1356, 0.9706], ["O", 0.6219, 0.0718, 0.6415], ["O", 0.0474, 0.9856, 0.9356], ["O", 0.5109, 0.0582, 0.8956], ["Sc", 0.0912, 0.5141, 0.6154], ["Sc", 0.6106, 0.9406, 0.5155], ["Si", 0.8918, 0.68, 0.6056], ["Sc", 0.7565, 0.908, 0.6041], ["O", 0.652, 0.7349, 0.8247], ["O", 0.8665, 0.4069, 0.4587], ["Sc", 0.1638, 0.4403, 0.8954], ["Si", 0.6467, 0.7159, 0.6587], ["O", 0.5083, 0.7613, 0.7501], ["Sc", 0.8336, 0.1527, 0.5385], ["Sc", 0.0294, 0.18, 0.6006], ["O", 0.9178, 0.5519, 0.5841], ["Sc", 0.4298, 0.9614, 0.745], ["O", 0.6416, 0.2325, 0.8142], ["O", 0.1364, 0.2626, 0.7547], ["O", 0.0637, 0.0339, 0.7505], ["O", 0.3952, 0.2482, 0.8717], ["O", 0.2871, 0.0779, 0.7568], ["Sc", 0.4611, 0.7838, 0.5819], ["Si", 0.0457, 0.2089, 0.8514], ["Sc", 0.0003, 0.9719, 0.6871], ["O", 0.9904, 0.9626, 0.4823], ["Si", 0.6778, 0.3203, 0.8499], ["O", 0.0507, 0.5038, 0.4882], ["Sc", 0.1134, 0.1417, 0.9276], ["O", 0.1434, 0.6803, 0.7497], ["O", 0.4648, 0.498, 0.4757], ["O", 0.6064, 0.5497, 0.7724], ["O", 0.4883, 0.3216, 0.9413], ["Sc", 0.1694, 0.849, 0.5996], ["O", 0.2062, 0.4436, 0.9534], ["O", 0.9243, 0.8413, 0.8905], ["O", 0.8276, 0.1244, 0.7612], ["O", 0.2971, 0.7053, 0.6062], ["O", 0.2975, 0.7465, 0.6964], ["O", 0.2275, 0.7859, 0.8958], ["O", 0.3226, 0.0232, 0.8502], ["O", 0.4363, 0.973, 0.6795], ["O", 0.3522, 0.2824, 0.549], ["Sc", 0.1114, 0.6635, 0.5117], ["Sc", 0.7851, 0.1519, 0.6491], ["Si", 0.5544, 0.6279, 0.7368], ["O", 0.848, 0.212, 0.5966], ["O", 0.3366, 0.4796, 0.6132], ["O", 0.5021, 0.1071, 0.538], ["O", 0.7614, 0.0148, 0.8376], ["O", 0.102, 0.8394, 0.5436], ["O", 0.8685, 0.87, 0.7895], ["Sc", 0.5563, 0.615, 0.5094], ["O", 0.0789, 0.0852, 0.8296], ["O", 0.108, 0.6454, 0.9815], ["Sc", 0.8754, 0.3291, 0.9181], ["O", 0.9819, 0.286, 0.8158], ["O", 0.6733, 0.8554, 0.8951], ["Sc", 0.7941, 0.8199, 0.843], ["O", 0.3552, 0.4682, 0.8912], ["O", 0.5576, 0.6308, 0.8906], ["Sc", 0.8903, 0.8482, 0.5159], ["O", 0.1738, 0.5626, 0.6645], ["O", 0.097, 0.8437, 0.8167], ["O", 0.9183, 0.3304, 0.7403], ["O", 0.2823, 0.0681, 0.5257], ["Sc", 0.2159, 0.9759, 0.8071], ["O", 0.8693, 0.9885, 0.6397], ["O", 0.1349, 0.0373, 0.5974], ["O", 0.3274, 0.855, 0.7816], ["O", 0.9272, 0.6734, 0.8307], ["O", 0.181, 0.5641, 0.5611], ["Sc", 0.6845, 0.0527, 0.892], ["O", 0.0366, 0.4772, 0.7848]]}, "structure_after_r2scan": {"lattice_angstrom": [[11.361, 0.0, 0.0], [0.0, 11.361, 0.0], [0.0, 0.0, 32.986]], "sites_fractional": [["Ge", 0.0164, 0.0118, 0.4267], ["Ge", 0.2391, 0.212, 0.4345], ["Ge", 0.9897, 0.4726, 0.4357], ["Ge", 0.2677, 0.764, 0.4244], ["Ge", 0.4778, 0.9687, 0.429], ["Ge", 0.7683, 0.2746, 0.4379], ["Ge", 0.5125, 0.5198, 0.4247], ["Ge", 0.7248, 0.7387, 0.4311], ["Ge", 0.1292, 0.3633, 0.3927], ["Ge", 0.3765, 0.1177, 0.3882], ["Ge", 0.1263, 0.8749, 0.3846], ["Ge", 0.3751, 0.6258, 0.3828], ["Ge", 0.6287, 0.3722, 0.3901], ["Ge", 0.8728, 0.1341, 0.3909], ["Ge", 0.6225, 0.8722, 0.3854], ["Ge", 0.8808, 0.6241, 0.394], ["Ge", 0.0015, 0.2498, 0.3454], ["Ge", 0.2509, 0.0011, 0.3431], ["Ge", 0.9967, 0.7472, 0.3453], ["Ge", 0.2456, 0.4946, 0.3453], ["Ge", 0.5008, 0.2492, 0.346], ["Ge", 0.751, 0.0031, 0.3458], ["Ge", 0.5007, 0.7502, 0.3417], ["Ge", 0.7541, 0.501, 0.3468], ["Ge", 0.125, 0.125, 0.3014], ["Ge", 0.375, 0.375, 0.3014], ["Ge", 0.125, 0.625, 0.3014], ["Ge", 0.375, 0.875, 0.3014], ["Ge", 0.625, 0.125, 0.3014], ["Ge", 0.875, 0.375, 0.3014], ["Ge", 0.625, 0.625, 0.3014], ["Ge", 0.875, 0.875, 0.3014], ["Ge", 0.0, 0.0, 0.2583], ["Ge", 0.25, 0.25, 0.2583], ["Ge", 0.0, 0.5, 0.2583], ["Ge", 0.25, 0.75, 0.2583], ["Ge", 0.5, 0.0, 0.2583], ["Ge", 0.75, 0.25, 0.2583], ["Ge", 0.5, 0.5, 0.2583], ["Ge", 0.75, 0.75, 0.2583], ["Ge", 0.125, 0.375, 0.2153], ["Ge", 0.375, 0.125, 0.2153], ["Ge", 0.125, 0.875, 0.2153], ["Ge", 0.375, 0.625, 0.2153], ["Ge", 0.625, 0.375, 0.2153], ["Ge", 0.875, 0.125, 0.2153], ["Ge", 0.625, 0.875, 0.2153], ["Ge", 0.875, 0.625, 0.2153], ["Ge", 0.0, 0.25, 0.1722], ["Ge", 0.25, 0.0, 0.1722], ["Ge", 0.0, 0.75, 0.1722], ["Ge", 0.25, 0.5, 0.1722], ["Ge", 0.5, 0.25, 0.1722], ["Ge", 0.75, 0.0, 0.1722], ["Ge", 0.5, 0.75, 0.1722], ["Ge", 0.75, 0.5, 0.1722], ["Ge", 0.125, 0.125, 0.1292], ["Ge", 0.375, 0.375, 0.1292], ["Ge", 0.125, 0.625, 0.1292], ["Ge", 0.375, 0.875, 0.1292], ["Ge", 0.625, 0.125, 0.1292], ["Ge", 0.875, 0.375, 0.1292], ["Ge", 0.625, 0.625, 0.1292], ["Ge", 0.875, 0.875, 0.1292], ["Ge", 0.9929, 0.0016, 0.0879], ["Ge", 0.2576, 0.2523, 0.0855], ["Ge", 0.9954, 0.5008, 0.088], ["Ge", 0.2532, 0.7476, 0.0847], ["Ge", 0.5037, 0.002, 0.0836], ["Ge", 0.7479, 0.2522, 0.0846], ["Ge", 0.4929, 0.5004, 0.0826], ["Ge", 0.7492, 0.7533, 0.0847], ["Ge", 0.1286, 0.3851, 0.0469], ["Ge", 0.3892, 0.1366, 0.0395], ["Ge", 0.1185, 0.8772, 0.0483], ["Ge", 0.369, 0.6243, 0.0344], ["Ge", 0.6241, 0.3773, 0.04], ["Ge", 0.8758, 0.1261, 0.042], ["Ge", 0.6291, 0.8789, 0.0377], ["Ge", 0.8704, 0.6198, 0.0441], ["Ge", 0.0343, 0.2326, 0.008], ["Ge", 0.2432, 0.0084, 0.0114], ["Ge", 0.0064, 0.7405, 0.0068], ["Ge", 0.1997, 0.5251, 0.9957], ["Ge", 0.5303, 0.2447, 0.9886], ["Ge", 0.7375, 0.0284, 0.9937], ["Ge", 0.5305, 0.7271, 0.9957], ["Ge", 0.7373, 0.5119, 0.9978], ["O", 0.3382, 0.9293, 0.5975], ["O", 0.3072, 0.9062, 0.9792], ["O", 0.7495, 0.4319, 0.8368], ["O", 0.1606, 0.5843, 0.8642], ["O", 0.4141, 0.5765, 0.716], ["Si", 0.3768, 0.1058, 0.8802], ["Si", 0.5566, 0.7639, 0.9004], ["O", 0.8652, 0.7803, 0.5762], ["O", 0.1244, 0.882, 0.6465], ["Sc", 0.5867, 0.5623, 0.8289], ["O", 0.1997, 0.6928, 0.4646], ["O", 0.1528, 0.1321, 0.9905], ["O", 0.4006, 0.605, 0.5472], ["Si", 0.9195, 0.903, 0.9346], ["O", 0.5541, 0.3942, 0.8669], ["O", 0.1281, 0.1056, 0.4504], ["Sc", 0.4876, 0.8071, 0.8123], ["O", 0.5245, 0.9701, 0.7938], ["Si", 0.1623, 0.1146, 0.7364], ["O", 0.7803, 0.9721, 0.5414], ["O", 0.6452, 0.8588, 0.6612], ["O", 0.7217, 0.2414, 0.8883], ["O", 0.6338, 0.6411, 0.6961], ["Si", 0.4445, 0.3598, 0.8976], ["O", 0.9106, 0.8041, 0.9703], ["O", 0.8001, 0.9912, 0.9432], ["O", 0.4951, 0.7875, 0.9463], ["Sc", 0.0742, 0.7424, 0.8676], ["Sc", 0.4637, 0.0639, 0.5946], ["Sc", 0.2786, 0.3025, 0.6074], ["Si", 0.0234, 0.3189, 0.7716], ["O", 0.7469, 0.8197, 0.4769], ["Sc", 0.8583, 0.5128, 0.5175], ["O", 0.3151, 0.2456, 0.4799], ["O", 0.3402, 0.1508, 0.6304], ["Sc", 0.3415, 0.6253, 0.6614], ["Sc", 0.9229, 0.0336, 0.7993], ["O", 0.947, 0.1714, 0.8898], ["O", 0.1506, 0.0818, 0.6886], ["O", 0.6968, 0.5278, 0.5236], ["O", 0.5035, 0.6967, 0.6313], ["O", 0.7944, 0.4324, 0.9577], ["O", 0.7364, 0.684, 0.625], ["O", 0.5367, 0.7637, 0.5242], ["O", 0.6119, 0.6353, 0.4462], ["Sc", 0.9203, 0.4963, 0.8331], ["O", 0.3711, 0.8637, 0.4455], ["O", 0.2819, 0.07, 0.9166], ["O", 0.9234, 0.6695, 0.5022], ["Si", 0.2952, 0.5783, 0.5774], ["O", 0.9722, 0.4301, 0.8856], ["O", 0.972, 0.6607, 0.6387], ["O", 0.7369, 0.2464, 0.6914], ["Si", 0.3164, 0.1762, 0.5237], ["O", 0.4422, 0.8139, 0.8742], ["O", 0.1058, 0.3348, 0.616], ["O", 0.5718, 0.9227, 0.5768], ["Si", 0.5816, 0.985, 0.6763], ["O", 0.6392, 0.6243, 0.9798], ["Sc", 0.6554, 0.0801, 0.7861], ["O", 0.1473, 0.2557, 0.8752], ["O", 0.9221, 0.1353, 0.6882], ["O", 0.606, 0.0199, 0.7224], ["Sc", 0.2763, 0.9999, 0.6548], ["Sc", 0.9992, 0.758, 0.7742], ["O", 0.9922, 0.1576, 0.5231], ["O", 0.9974, 0.26, 0.9574], ["Sc", 0.3006, 0.6918, 0.7528], ["O", 0.9836, 0.8305, 0.7136], ["Sc", 0.3348, 0.639, 0.872], ["Sc", 0.1046, 0.0159, 0.5143], ["O", 0.5435, 0.0117, 0.4742], ["O", 0.4068, 0.6373, 0.8171], ["Si", 0.842, 0.2091, 0.7209], ["Sc", 0.3345, 0.893, 0.921], ["Sc", 0.1034, 0.7224, 0.6859], ["O", 0.7423, 0.2128, 0.4853], ["O", 0.637, 0.1345, 0.9715], ["O", 0.6184, 0.0728, 0.6387], ["O", 0.037, 0.9783, 0.9401], ["O", 0.5049, 0.0536, 0.8943], ["Sc", 0.0691, 0.5095, 0.6168], ["Sc", 0.6212, 0.9087, 0.5125], ["Si", 0.8691, 0.6631, 0.6049], ["Sc", 0.7465, 0.9003, 0.6002], ["O", 0.6477, 0.7285, 0.8229], ["O", 0.856, 0.4005, 0.4546], ["Sc", 0.1577, 0.4319, 0.894], ["Si", 0.6268, 0.7151, 0.6551], ["O", 0.5006, 0.7602, 0.7481], ["Sc", 0.8238, 0.1435, 0.5318], ["Sc", 0.0453, 0.196, 0.5792], ["O", 0.9012, 0.5425, 0.5799], ["Sc", 0.4311, 0.9498, 0.7436], ["O", 0.6305, 0.2302, 0.8143], ["O", 0.1352, 0.2513, 0.7503], ["O", 0.0696, 0.0304, 0.7609], ["O", 0.3862, 0.2464, 0.8764], ["O", 0.2904, 0.0675, 0.7515], ["Sc", 0.4484, 0.7818, 0.5775], ["Si", 0.0396, 0.1877, 0.8533], ["Sc", 0.9909, 0.9695, 0.6786], ["O", 0.9752, 0.9469, 0.4736], ["Si", 0.6695, 0.3166, 0.8501], ["O", 0.0419, 0.4888, 0.4856], ["Sc", 0.1077, 0.1296, 0.9281], ["O", 0.1291, 0.6687, 0.7452], ["O", 0.4561, 0.4832, 0.4714], ["O", 0.5936, 0.5461, 0.7691], ["O", 0.4864, 0.3245, 0.9441], ["Sc", 0.1655, 0.8666, 0.588], ["O", 0.1926, 0.44, 0.9525], ["O", 0.9189, 0.8392, 0.8905], ["O", 0.8149, 0.12, 0.759], ["O", 0.285, 0.7073, 0.6009], ["O", 0.282, 0.7599, 0.6942], ["O", 0.2259, 0.7789, 0.8975], ["O", 0.3259, 0.0368, 0.8418], ["O", 0.4385, 0.964, 0.6774], ["O", 0.2204, 0.2459, 0.5537], ["Sc", 0.1013, 0.6476, 0.5085], ["Sc", 0.7914, 0.1515, 0.6433], ["Si", 0.5407, 0.6265, 0.7342], ["O", 0.8587, 0.2047, 0.5888], ["O", 0.3315, 0.4757, 0.6097], ["O", 0.4379, 0.1768, 0.5504], ["O", 0.7531, 0.0141, 0.837], ["O", 0.086, 0.8279, 0.534], ["O", 0.8726, 0.8736, 0.7915], ["Sc", 0.5446, 0.591, 0.5085], ["O", 0.0705, 0.0536, 0.8402], ["O", 0.1056, 0.6449, 0.9814], ["Sc", 0.8705, 0.3225, 0.9183], ["O", 0.9792, 0.2373, 0.8113], ["O", 0.6684, 0.85, 0.8937], ["Sc", 0.7901, 0.8155, 0.8423], ["O", 0.3505, 0.4659, 0.8931], ["O", 0.5501, 0.6265, 0.8891], ["Sc", 0.8965, 0.8341, 0.5151], ["O", 0.1719, 0.5695, 0.6599], ["O", 0.1093, 0.8223, 0.8163], ["O", 0.9155, 0.3189, 0.7396], ["O", 0.2726, 0.043, 0.5159], ["Sc", 0.208, 0.9705, 0.8056], ["O", 0.8535, 0.9818, 0.6361], ["O", 0.1014, 0.031, 0.5794], ["O", 0.3236, 0.8496, 0.7806], ["O", 0.9239, 0.6713, 0.8293], ["O", 0.1598, 0.5583, 0.562], ["Sc", 0.6789, 0.0478, 0.8916], ["O", 0.0362, 0.446, 0.791]]}, "definitions": "The barrier for holes is the channel's valence edge less the insulator's, and that for electrons is the insulator's conduction edge less the channel's. By our own rule, the glass's valence edge passes over one filled level for every 20 anions, which in oxides usually puts it 0.2 to 0.7 eV under the highest, and with nitrogen can put it further. Its conduction edge passes over up to as many empty levels that are spread over fewer than ten atoms.", "run_times": ["r²SCAN and HSE06 on the channel's crystal in our DFT code (8 atoms): 44 s on 16 vCPUs (Intel Xeon).", "melt, quench and vibrations of the glass with PET-MAD, 6 runs (106 atoms): 912 to 1,011 s each on 4 vCPUs (Intel Xeon).", "r²SCAN relaxation of the glass in our DFT code, 6 runs (106 atoms): 208 to 504 s each on 16 vCPUs (AMD EPYC, Intel Xeon).", "levels of the glass in our DFT code, once with HSE06 and twice with dielectric-dependent PBE0, 6 runs (106 atoms): 251 to 939 s each on 16 vCPUs (AMD EPYC, Intel Xeon).", "melt and quench of the insulator on the channel with PET-MAD, 10 runs (239 atoms): 622 to 2,443 s each on 16 vCPUs (AMD EPYC, Intel Xeon).", "r²SCAN relaxation of the stack in our DFT code, 10 runs (239 atoms): 214 to 641 s each on 16 vCPUs (AMD EPYC, Intel Xeon)."]}